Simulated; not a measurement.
{"formula": "Sc2Mn3Ir", "space_group": "C2/m", "property": "magnetocrystalline anisotropy and orbital moments", "method": {"name": "r²SCAN with spin–orbit coupling, by second variation with a local stand-in for r²SCAN's exchange–correlation kernel in the spins' response", "program": "dft", "known_error": "On 20 ferromagnetic metals in our tests, given their measured structures and orders, it had the measured easy direction for 15 and the anisotropy constant within a factor of two for 10, but another order can reverse its sign."}, "notes": ["Orbital moments are means over a site's atoms, within atomic spheres, in second variation, and positive where parallel to the atom's spin.", "The anisotropy field is 2K/M, the magnetic hardness is √(K/μ₀M²), and the bound on the energy product is for a coercivity as large as that field.", "With so heavy an element, second variation can be a third off a self-consistent result.", "The finest k-mesh has 3,136 points, with 65 empty bands and a smearing of 0.1 eV.", "The anisotropy is for 0 K, and includes the dipolar energy. We haven't tested the orbital moments against measurements.", "The remaining notes are on the crystal's structure and ground state.", "r²SCAN can give a metal moments that are too large, or that the real one lacks, and can choose the wrong order.", "r²SCAN's large moments on Mn made several metals' volumes over 5% too large in our tests."], "caution": "The crystal's structure or ground state is in some doubt; see the notes after the results.", "values": {"anisotropy_constant_MJ_per_m3": 5.63, "anisotropy_energy_meV_per_magnetic_atom": 1.1, "easy_axis": "[−0.53 1 −0.61]", "hard_axis": "[0.97 1 0]", "direction_is_clear_of_the_k_point_error": true, "anisotropy_field_T": 51, "magnetic_hardness_parameter": 9.63, "bound_on_the_energy_product_kJ_per_m3": 15, "spin_magnetisation_T": 0.28, "orbital_moments_μB": {"spins along [−0.53 1 −0.61]": {"Sc": 0.002, "Mn1": 0.025, "Mn2": 0.012, "Ir": -0.003}, "spins along [0.22 0.34 1]": {"Sc": -0.011, "Mn1": -0.006, "Mn2": 0.003, "Ir": 0.006}}}, "structure": {"cell": {"a": 8.959, "b": 5.042, "c": 5.247, "beta": 124.46}, "sites": [["Sc", "4i", 0.3738, 0, 0.6214], ["Mn", "2a", 0, 0, 0], ["Mn", "4e", 0.25, 0.25, 0], ["Ir", "2c", 0, 0, 0.5]], "relaxed_in": "r²SCAN", "starting_structure": "a calculated one from the Alexandria database"}, "ground_state": {"method": "r²SCAN", "program": "dft", "energy_above_hull_meV_per_atom": 0, "magnetic_order": "ferrimagnetic", "kind_of_order_is_decided_in_this_method": false}, "notes_on_the_results": {"notes": ["In the calculated order, spins are opposed in all of the Mn2–Mn2 pairs at 2.52 Å and in half of the Mn1–Mn2 pairs at 2.57 Å. An element's sites are numbered as they come in the structure. The real crystal's pattern can be another.", "Spin–orbit coupling is added to the collinear state by second variation. In r²SCAN the spin moments within atomic spheres are Sc −0.24; Mn1 3.22; Mn2 3.22 and −3.38; Ir 0.07 μB.", "The easiest direction is [−0.53 1 −0.61]. Spins along [0.22 0.34 1] cost 1.14 meV per magnetic atom more, and along [0.97 1 0], the hardest, 1.35. The barrier between the first two is K = 5.63 MJ/m³, to within about 0.28 from the k-points and their smearing.", "In meV per magnetic atom, the energy along [0.22 0.34 1] less that along [−0.53 1 −0.61] is made of +1.23 from spin–orbit coupling in second variation and −0.08 from the dipolar fields of every atom's moment (without a sample's shape). Half the change in each element's spin–orbit energy is Sc −0.04, Mn −0.07, Ir +1.22. That splits what two elements cause together equally between them, and would add up to the first part if second order were exact.", "The remaining notes are on the crystal's structure and ground state.", "The magnetic order is undecided, since most of the net moment is that of Mn spins, alone or in chains or layers, on which the other spins' couplings largely cancel, and no order was obtained that differs only in that these alternate.", "A non-collinear magnetic order, of which none was calculated, is likely to be lower.", "In its magnetic order, a distortion strains the crystal by up to 2.3%, which is averaged out in the structure that is given."]}, "run_times": {"this_property": ["r²SCAN single point with force-theorem magnetic anisotropy, 2 runs (6 atoms, 392 k-points, spin-polarised): 29 s and 1.9 min (3,136-point k-mesh for the non-self-consistent bands) on 16 vCPUs (AMD EPYC).", "pymatgen, Ewald sums of magnetic dipoles: 1 s on 4 vCPUs (Intel Xeon).", "Together these used 37 vCPU-minutes."]}}